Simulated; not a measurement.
{"formula": "CaFeSiO5", "space_group": "C2/c", "property": "magnetic ground state among collinear orders", "method": {"name": "r²SCAN+U (U = 2.5 eV on Fe)", "program": "dft", "known_error": "On oxides and halides with a U in our tests, it told rightly whether a magnet has a net moment or is an antiferromagnet in 158 of 184, missed measured ordered moments by 0.3 μB on average, and gave an order to 10 of 11 that really have none. Its competing phases and elements may have used one too. Put on one zero, their energies agreed within 0.13 meV per atom in nine of ten, but about one magnetic run in fifty ended in another state."}, "notes": ["The moments are spins alone, and a site's is that within a sphere whose radius is about 0.4 of its atom's shortest bond.", "A label such as O2 counts that element's sites, in the structure's order.", "In our tests on oxides, the gap in r²SCAN with a U missed measured ones by 0.5 eV on average, and was about as often too wide as too narrow."], "caution": "Some of these results are doubtful; see the notes after them.", "values": {"magnetic_order": "antiferromagnetic", "kind_of_order_is_decided_in_this_method": true, "net_moment_μB_per_formula_unit": 0.0, "site_moments_μB": {"Fe": [3.34, -3.34], "O2": [0.07, -0.07]}, "list_of_orders": [{"order": "the ground state's order (spins opposed in none of the Fe–Fe pairs at 3.41 Å and all at 5.47 Å)", "energy_meV_per_magnetic_atom": -5.3}, {"order": "spins opposed in none of the Fe–Fe pairs at 3.41 Å and half at 5.47 Å", "energy_meV_per_magnetic_atom": -1.3}, {"order": "parallel spins", "energy_meV_per_magnetic_atom": 0}, {"order": "spins opposed in half of the Fe–Fe pairs at 3.41 Å and all at 5.47 Å", "energy_meV_per_magnetic_atom": 4.9}, {"order": "spins opposed in all of the Fe–Fe pairs at 3.41 Å and half at 5.47 Å", "energy_meV_per_magnetic_atom": 11.5}]}, "structure": {"cell": {"a": 6.459, "b": 8.826, "c": 6.814, "beta": 113.87}, "sites": [["Ca", "4e", 0, 0.3295, 0.25], ["Fe", "4a", 0, 0, 0], ["Si", "4e", 0, 0.6791, 0.25], ["O", "4e", 0, 0.0684, 0.25], ["O", "8f", 0.1029, 0.2177, 0.6134], ["O", "8f", 0.1872, 0.4392, 0.9142]], "relaxed_in": "r²SCAN+U (U = 2.5 eV on Fe)", "starting_structure": "a calculated one from the Alexandria database"}, "ground_state": {"method": "r²SCAN+U", "program": "dft", "energy_above_hull_meV_per_atom": 82}, "notes_on_the_results": {"notes": ["By their coarse meshes of k-points, the list's energies can be several meV off.", "In a separate calculation of its elastic constants at 0 K, a strain lowered the structure's energy, so it came out mechanically unstable. These values are for it undistorted.", "Spins are parallel out to 3.41 Å, and opposed in all of the Fe–Fe pairs at 5.47 Å and in all at 5.71 Å. The spins form alternating (010) layers, 4.4 Å apart. The pairs that O bridges at over 140° are Fe–O–Fe at 3.41 Å (141°), all parallel.", "This is the lowest state found from ten collinear starts. The list's distances and energies, per Fe, are from rougher runs with fewer k-points, on the structure relaxed from parallel spins. With the two compared states relaxed and with the full k-points, this state lies 5.9 meV per Fe below parallel spins. The list leaves out further states, from +6.0 up.", "The electrons with a U may settle in several states, and this is the lowest that a search found in this cell."]}}